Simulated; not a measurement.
{"formula": "Pb4V2O4(Se2O5)(SeO3)4", "space_group": "Fdd2", "property": "relaxed structure and ground state", "method": {"name": "vdW-DF3-opt2", "program": "VASP 6.6.1", "in_general": "The crystal is relaxed with density functional theory in VASP, a plane-wave PAW code, using vdW-DF3-opt2, a nonlocal van der Waals functional, with spin. DFT starts from a learned potential's guess (PET-MAD or PET-OMat) where that lies near the starting structure, and from the starting structure too where the guess goes far. A few collinear magnetic orders are tried wherever a moment survives, and the relaxation keeps the starting symmetry unless such an order lowers it. All this is at 0 K, for perfectly ordered crystals, without zero-point energy, spin–orbit coupling or a Hubbard U. VASP gives the energies, forces and stresses, and our own optimiser moves the atoms and the cell, with the stress corrected for the finite cutoff.", "caveats": ["Spin–orbit coupling, which is left out, may narrow this gap. In our tests on 186 insulators with lead, pooled over methods from PBE and r²SCAN to hybrids and G₀W₀, it took 0.3 eV off the gap in the median, and up to 1.4."]}, "structure": {"cell": {"a": 12.304, "b": 24.753, "c": 12.948}, "sites": [["Pb", "16b", 0.1063, 0.2129, 0], ["Pb", "16b", 0.1202, 0.1314, 0.7244], ["V", "16b", 0.1088, 0.1325, 0.2577], ["Se", "16b", 0.0993, 0.0579, 0.9657], ["Se", "16b", 0.1074, 0.4522, 0.7259], ["Se", "16b", 0.119, 0.0316, 0.5039], ["O", "8a", 0, 0, 0.4392], ["O", "16b", 0.0172, 0.4277, 0.5394], ["O", "16b", 0.0266, 0.406, 0.7945], ["O", "16b", 0.0458, 0.2124, 0.5665], ["O", "16b", 0.0493, 0.0552, 0.8415], ["O", "16b", 0.0567, 0.0584, 0.6104], ["O", "16b", 0.0596, 0.1696, 0.1629], ["O", "16b", 0.0648, 0.2273, 0.803], ["O", "16b", 0.0691, 0.1563, 0.3987], ["O", "16b", 0.0735, 0.3303, 0.4596], ["O", "16b", 0.0839, 0.3692, 0.209]], "relaxed_in": "vdW-DF3-opt2", "starting_structure": "a measured one from the Crystallography Open Database", "before_relaxation": {"space_group": "Fdd2", "cell": {"a": 12.215, "b": 25.029, "c": 13.015}, "sites": [["Pb", "16b", 0.1076, 0.2117, 0], ["Pb", "16b", 0.1216, 0.1295, 0.722], ["V", "16b", 0.1074, 0.1321, 0.2568], ["Se", "16b", 0.0979, 0.0598, 0.9608], ["Se", "16b", 0.1096, 0.4501, 0.7256], ["Se", "16b", 0.118, 0.0287, 0.5089], ["O", "8a", 0, 0, 0.4459], ["O", "16b", 0.0154, 0.427, 0.5333], ["O", "16b", 0.0303, 0.4059, 0.7921], ["O", "16b", 0.0435, 0.2107, 0.5601], ["O", "16b", 0.0477, 0.0562, 0.8403], ["O", "16b", 0.0582, 0.0557, 0.6135], ["O", "16b", 0.0593, 0.1678, 0.1602], ["O", "16b", 0.0693, 0.2258, 0.8046], ["O", "16b", 0.0697, 0.1571, 0.3961], ["O", "16b", 0.0772, 0.3317, 0.4604], ["O", "16b", 0.0874, 0.3697, 0.2046]]}}, "values": {"volume_Å3_per_atom": 14.94, "density_g_per_cm3": 5.86, "formation_energy_eV_per_atom": -1.377, "band_gap_eV": 2.22, "least_direct_gap_eV": 2.24, "magnetic_order": "none"}, "measured": ["Measured at an unlisted temperature: a = 12.215 Å, b = 25.029 Å and c = 13.015 Å (Yeon et al., Inorganic Chemistry, 2011; COD 4327891). The relaxed volume is 0.9% smaller. In the measured cell, the relaxed fractional coordinates put every atom within 0.11 Å of its measured place. One Se atom's 3 nearest O in the measured crystal lie at a mean of 1.69 Å, and in the relaxed one the same atoms lie at a mean of 1.74 Å. Either the calculation or the measurement may be at fault, since published coordinates are often much less sure than the cell."], "notes_on_the_results": {"notes": ["Relaxed Pb₄V₂O₄(Se₂O₅)(SeO₃)₄: space group Fdd2, 66 atoms in the primitive cell, 14.94 Å³ per atom, 5.86 g/cm³", "Neighbours: Pb1 has 7 O at 2.43 to 2.82 Å [2 more O at 3.10 to 3.16 Å]. Pb2 has 7 O at 2.46 to 3.01 Å [1 more O at 3.10 Å]. V has 5 O (2 at 1.65 to 1.66 and 3 at 1.94 to 1.98 Å, the nearest two 110° apart). Se1, Se2 and Se3 have 3 O at 1.69 to 1.86 Å [SeO₃ trigonal pyramid]. O1 has 2 Se at 1.86 Å (126° apart). O2 has 1 Se at 1.76 Å and 1 V at 1.94 Å (Se–O–V 130°). O3 and O9 have 1 Se at 1.76 Å, 1 V at 1.98 Å (Se–O–V 126 to 132°) and 1 Pb at 2.72 to 2.80 Å. O4 has 1 Se at 1.69 Å and 2 Pb at 2.77 and 3.01 Å. O5 has 1 Se at 1.72 Å and 3 Pb (1 at 2.57, 1 at 2.69 and 1 at 2.82 Å). O6 has 1 Se at 1.71 Å and 1 Pb at 2.46 Å (Se–O–Pb 129°). O7 and O10 have 1 V at 1.65 to 1.66 Å and 1 Pb at 2.43 to 2.51 Å (V–O–Pb 134 to 143°). O8 and O11 have 1 Se at 1.70 to 1.73 Å and 2 Pb at 2.49 to 2.67 Å. The shortest Pb–V distance is 3.85 Å and Pb–Pb 3.98 Å.", "DFT ends in this structure both from the starting structure and from a learned potential's guess.", "Formation energy: −1.377 eV per atom, from fcc Pb (space group Fm-3m), bcc V (space group Im-3m), trigonal Se (space group P3_121) and O₂ molecules.", "Magnetism: no moments survive from a start with parallel spins.", "Band gap (vdW-DF3-opt2): 2.22 eV, indirect, from Γ to a point near k = (0.56, 0, 0). At their nearest, the two edges' k-points lie 0.28 Å⁻¹ apart. The least direct gap is 2.24 eV, at a point near k = (0.27, 0, 0). Spin–orbit coupling, which is left out, may narrow this gap. In our tests on 186 insulators with lead, pooled over methods from PBE and r²SCAN to hybrids and G₀W₀, it took 0.3 eV off the gap in the median, and up to 1.4. Here k is in the reciprocal axes of the conventional cell."]}, "run_times": {"this_calculation": ["The learned potential PET-OMat, first guess at the structure, which DFT may not use (66 atoms): 19 s on 4 vCPUs (Intel Xeon).", "VASP, vdW-DF3-opt2 single point, 3 runs (66 atoms): from 13 min (9 k-points, spin-polarised, light settings) to 23 min (32 k-points) on 32 vCPUs, summing to 57 min.", "The learned potential PET-OMat, finite-difference Hessian to precondition DFT's relaxation, 2 runs (66 atoms): 19 s each on 4 vCPUs (Intel Xeon).", "VASP, vdW-DF3-opt2 relaxation, 2 runs (66 atoms, 9 k-points): 43 min (9 steps) and 48 min (8 steps) on 32 vCPUs (AMD EPYC).", "VASP, vdW-DF3-opt2 single point with band energies (66 atoms, 9 k-points, bands at 53 k-points): 66 min on 32 vCPUs (Intel Xeon).", "Together these used 114 vCPU-hours."]}}